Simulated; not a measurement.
{"series": "Core levels after adsorption of the methylaluminium chlorides on AlN(10-10), with one OH on each top Al and one H on each top N", "what_changes": "the number of Cl", "about": "These values are gathered from the members' own records, and the series may have further members that aren't given here. A pair of members is compared in the methods that have both. The methods disagree on it if two put it in opposite orders, each by more than any stated margin, and it's otherwise too close to tell if one is within that margin. Signs are counted likewise. A percentage is null where the mean size is within the margin. Agreement between methods doesn't show that they're right.", "quantities": [{"quantity": "Al 2p3/2 binding energy from the clean face's vacuum level, in eV", "methods_and_checks": ["Plane-wave PAW DFT in VASP 6.6.1, as the difference of total energies with and without a core hole, corrected on a surface for the hole's periodic images. Each functional takes the same structure, which r²SCAN+rVV10 in our DFT code relaxed, mostly from a learned potential's proposal. Each element's binding energies are tied to one measured line, so the functionals' agreement on their size shows little, and it's their changes between members that test them. The runs have a frozen core, and on our test molecules r²SCAN's 2p shifts of Al, Si, P and S were on average 6 to 7% larger than all-electron PySCF's, by up to 0.6 eV, and some metals' were off by as large a share or more. A small shift whose initial- and final-state parts nearly cancel can be off by a larger one. A member with unlike atoms of an element gives the sort that its note names. Unless the quantity names an element, that atom can be of another element from one member to the next, as the one that binds comes first. Outside metals each face has its own zero, its vacuum level, so a change of binding energy between faces includes that of their potentials, and spectra wouldn't show it as it stands. Members can differ in their site and coverage, and their own records have the known errors."], "members": [{"member": "AlMe3", "note": "2p3/2 of Al in AlMe3, bonded to 3 C, and to O of the surface; its sort is unchecked against measurements", "r²SCAN": 76.91, "HSE06": 76.84, "PBEsol": 76.79}, {"member": "AlMe2Cl", "note": "2p3/2 of Al in AlMe2Cl, bonded to 2 C and Cl, and to O of the surface; its sort is unchecked against measurements", "r²SCAN": 77.94, "HSE06": 77.89, "PBEsol": 77.78}, {"member": "AlCl3", "note": "2p3/2 of Al in AlCl3, bonded to 3 Cl, and to O of the surface; its sort is unchecked against measurements", "r²SCAN": 79.01, "HSE06": 78.95, "PBEsol": 78.76}], "agreement": {"margin": 0.1, "all methods": {"on_each_member's_sign": {"agree": 3, "disagree": 0}, "on_each_pair's_order": {"agree": 3, "disagree": 0}}, "HSE06 against r²SCAN": {"on_each_member's_sign": {"agree": 3, "disagree": 0}, "on_each_pair's_order": {"agree": 3, "disagree": 0}, "mean_difference": -0.06, "mean_absolute_difference_as_percent_of_the_mean_size": 0.1, "mean_absolute_difference_in_changes_between_members_as_percent_of_their_mean_size": 1.0}, "PBEsol against r²SCAN": {"on_each_member's_sign": {"agree": 3, "disagree": 0}, "on_each_pair's_order": {"agree": 3, "disagree": 0}, "mean_difference": -0.177, "mean_absolute_difference_as_percent_of_the_mean_size": 0.2, "mean_absolute_difference_in_changes_between_members_as_percent_of_their_mean_size": 6.2}}}, {"quantity": "shift of the named atom's line from the free molecule's, in eV", "methods_and_checks": ["Plane-wave PAW DFT in VASP 6.6.1, as the difference of total energies with and without a core hole, corrected on a surface for the hole's periodic images. Each functional takes the same structure, which r²SCAN+rVV10 in our DFT code relaxed, mostly from a learned potential's proposal. Each element's binding energies are tied to one measured line, so the functionals' agreement on their size shows little, and it's their changes between members that test them. The runs have a frozen core, and on our test molecules r²SCAN's 2p shifts of Al, Si, P and S were on average 6 to 7% larger than all-electron PySCF's, by up to 0.6 eV, and some metals' were off by as large a share or more. A small shift whose initial- and final-state parts nearly cancel can be off by a larger one. A member with unlike atoms of an element gives the sort that its note names. Unless the quantity names an element, that atom can be of another element from one member to the next, as the one that binds comes first. Outside metals each face has its own zero, its vacuum level, so a change of binding energy between faces includes that of their potentials, and spectra wouldn't show it as it stands. Members can differ in their site and coverage, and their own records have the known errors."], "members": [{"member": "AlMe3", "note": "2p3/2 of Al in AlMe3, bonded to 3 C, and to O of the surface; counted from free AlMe3's Al bonded to 3 C; its sort is unchecked against measurements", "r²SCAN": -2.43, "HSE06": -2.46, "PBEsol": -2.53}, {"member": "AlMe2Cl", "note": "2p3/2 of Al in AlMe2Cl, bonded to 2 C and Cl, and to O of the surface; counted from free AlMe2Cl's Al bonded to 2 C and Cl; its sort is unchecked against measurements", "r²SCAN": -2.51, "HSE06": -2.54, "PBEsol": -2.58}, {"member": "AlCl3", "note": "2p3/2 of Al in AlCl3, bonded to 3 Cl, and to O of the surface; counted from free AlCl3's Al bonded to 3 Cl; its sort is unchecked against measurements", "r²SCAN": -3.63, "HSE06": -3.69, "PBEsol": -3.65}], "agreement": {"margin": 0.1, "all methods": {"on_each_member's_sign": {"agree": 3, "disagree": 0}, "on_each_pair's_order": {"agree": 2, "disagree": 0, "too_close_to_tell": 1}}, "HSE06 against r²SCAN": {"on_each_member's_sign": {"agree": 3, "disagree": 0}, "on_each_pair's_order": {"agree": 2, "disagree": 0, "too_close_to_tell": 1}, "mean_difference": -0.04, "mean_absolute_difference_as_percent_of_the_mean_size": 1.4, "mean_absolute_difference_in_changes_between_members_as_percent_of_their_mean_size": 2.5}, "PBEsol against r²SCAN": {"on_each_member's_sign": {"agree": 3, "disagree": 0}, "on_each_pair's_order": {"agree": 2, "disagree": 0, "too_close_to_tell": 1}, "mean_difference": -0.0633, "mean_absolute_difference_as_percent_of_the_mean_size": 2.2, "mean_absolute_difference_in_changes_between_members_as_percent_of_their_mean_size": 6.7}}}, {"quantity": "C 1s binding energy from the clean face's vacuum level, in eV", "methods_and_checks": ["Plane-wave PAW DFT in VASP 6.6.1, as the difference of total energies with and without a core hole, corrected on a surface for the hole's periodic images. Each functional takes the same structure, which r²SCAN+rVV10 in our DFT code relaxed, mostly from a learned potential's proposal. Each element's binding energies are tied to one measured line, so the functionals' agreement on their size shows little, and it's their changes between members that test them. The runs have a frozen core, and on our test molecules r²SCAN's 2p shifts of Al, Si, P and S were on average 6 to 7% larger than all-electron PySCF's, by up to 0.6 eV, and some metals' were off by as large a share or more. A small shift whose initial- and final-state parts nearly cancel can be off by a larger one. A member with unlike atoms of an element gives the sort that its note names. Unless the quantity names an element, that atom can be of another element from one member to the next, as the one that binds comes first. Outside metals each face has its own zero, its vacuum level, so a change of binding energy between faces includes that of their potentials, and spectra wouldn't show it as it stands. Members can differ in their site and coverage, and their own records have the known errors."], "members": [{"member": "AlMe3", "note": "1s of C in AlMe3, bonded to 3 H and Al; its sort is unchecked against measurements", "r²SCAN": 287.48, "HSE06": 287.51, "PBEsol": 287.51}, {"member": "AlMe2Cl", "note": "1s of C in AlMe2Cl, bonded to 3 H and Al; its sort is unchecked against measurements", "r²SCAN": 287.84, "HSE06": 287.88, "PBEsol": 287.9}], "agreement": {"margin": 0.1, "all methods": {"on_each_member's_sign": {"agree": 2, "disagree": 0}, "on_each_pair's_order": {"agree": 1, "disagree": 0}}, "HSE06 against r²SCAN": {"on_each_member's_sign": {"agree": 2, "disagree": 0}, "on_each_pair's_order": {"agree": 1, "disagree": 0}, "mean_difference": 0.035, "mean_absolute_difference_as_percent_of_the_mean_size": 0.0, "mean_absolute_difference_in_changes_between_members_as_percent_of_their_mean_size": 2.8}, "PBEsol against r²SCAN": {"on_each_member's_sign": {"agree": 2, "disagree": 0}, "on_each_pair's_order": {"agree": 1, "disagree": 0}, "mean_difference": 0.045, "mean_absolute_difference_as_percent_of_the_mean_size": 0.0, "mean_absolute_difference_in_changes_between_members_as_percent_of_their_mean_size": 8.3}}}, {"quantity": "Cl 2p3/2 binding energy from the clean face's vacuum level, in eV", "methods_and_checks": ["Plane-wave PAW DFT in VASP 6.6.1, as the difference of total energies with and without a core hole, corrected on a surface for the hole's periodic images. Each functional takes the same structure, which r²SCAN+rVV10 in our DFT code relaxed, mostly from a learned potential's proposal. Each element's binding energies are tied to one measured line, so the functionals' agreement on their size shows little, and it's their changes between members that test them. The runs have a frozen core, and on our test molecules r²SCAN's 2p shifts of Al, Si, P and S were on average 6 to 7% larger than all-electron PySCF's, by up to 0.6 eV, and some metals' were off by as large a share or more. A small shift whose initial- and final-state parts nearly cancel can be off by a larger one. A member with unlike atoms of an element gives the sort that its note names. Unless the quantity names an element, that atom can be of another element from one member to the next, as the one that binds comes first. Outside metals each face has its own zero, its vacuum level, so a change of binding energy between faces includes that of their potentials, and spectra wouldn't show it as it stands. Members can differ in their site and coverage, and their own records have the known errors."], "members": [{"member": "AlMe2Cl", "note": "2p3/2 of Cl in AlMe2Cl, bonded to Al; its sort is unchecked against measurements", "r²SCAN": 203.45, "HSE06": 203.42, "PBEsol": 203.43}, {"member": "AlCl3", "note": "2p3/2 of Cl in AlCl3, bonded to Al; its sort is unchecked against measurements", "r²SCAN": 203.59, "HSE06": 203.57, "PBEsol": 203.58}], "agreement": {"margin": 0.1, "all methods": {"on_each_member's_sign": {"agree": 2, "disagree": 0}, "on_each_pair's_order": {"agree": 1, "disagree": 0}}, "HSE06 against r²SCAN": {"on_each_member's_sign": {"agree": 2, "disagree": 0}, "on_each_pair's_order": {"agree": 1, "disagree": 0}, "mean_difference": -0.025, "mean_absolute_difference_as_percent_of_the_mean_size": 0.0, "mean_absolute_difference_in_changes_between_members_as_percent_of_their_mean_size": 7.1}, "PBEsol against r²SCAN": {"on_each_member's_sign": {"agree": 2, "disagree": 0}, "on_each_pair's_order": {"agree": 1, "disagree": 0}, "mean_difference": -0.015, "mean_absolute_difference_as_percent_of_the_mean_size": 0.0, "mean_absolute_difference_in_changes_between_members_as_percent_of_their_mean_size": 7.1}}}]}